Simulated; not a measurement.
{"formula": "Er5V2O12", "space_group": "P-1", "property": "magnetic ordering temperature, exchange couplings and magnons", "method": {"name": "r²SCAN+U (U = 1 eV on V) fit to collinear orders' energies, with a classical Monte Carlo", "program": "Our DFT code and UppASD 6.0.2", "known_error": "On oxides and fluorides with a U it was mostly too low, and came within a quarter of the measured ordering temperature for 7 of 9 in our first test but only 1 of 11 in a second, where it gave 0.1 to 2 times the measured one, and it was far too high for a ferromagnetic iodide."}, "notes": ["These values belong to the calculated collinear order, which may well not be the real one, and another order would have others.", "The couplings are from the energies of collinear orders, with the relaxed crystal held. 18 runs were made, in cells of up to 76 atoms. The k-meshes have 12 to 24 points.", "The Curie–Weiss temperature is much rougher than an ordering temperature, and can have the wrong sign where couplings compete.", "A coupling's neighbours are the number of such pairs that an atom of its first site has, on average.", "With the same couplings, quantum spins S would have mean-field and Curie–Weiss temperatures (S + 1)/S times as large as these classical ones.", "With a U the couplings and magnons may still be too strong. Classical spins order too low, which can hide that in the temperature.", "The remaining notes are on the crystal's structure and ground state.", "Er is calculated as trivalent, with its 4f electrons held in the core, so their moment and levels are left out. Its PAW file is pslibrary's, regenerated with an added f projector that was set by agreement with VASP.", "r²SCAN+U can choose the wrong magnetic order, or give one to a crystal that really has none.", "A U can give moments to a compound with one d electron that really has none, as it does the metal SrVO₃, and VO₂, whose ions really pair."], "caution": "Some of these results are doubtful; see the notes after them.", "values": {"neel_temperature_without_4f_moments_K": 33, "mean_field_temperature_without_4f_moments_K": 552, "curie_weiss_temperature_without_4f_moments_K": 501, "model_keeps_the_order": true, "magnon_bandwidth_meV": 1130, "fastest_magnon_speed_km_per_s": 19, "slowest_magnon_speed_km_per_s": 6.4, "mean_spins_with_what_they_induce_μB": {"V": 0.5}, "chief_couplings": [{"pair": "V–V", "distance_Å": 2.67, "neighbours": 1, "spins": "parallel", "J_meV": 135.6}, {"pair": "V–V", "distance_Å": 3.05, "neighbours": 1, "spins": "opposed", "J_meV": -6.0}, {"pair": "V–V", "distance_Å": 5.7, "neighbours": 2, "spins": "opposed", "J_meV": 0.7}, {"pair": "V–V", "distance_Å": 6.09, "neighbours": 1, "spins": "parallel", "J_meV": -2.1}, {"pair": "V–V", "distance_Å": 6.63, "neighbours": 2, "spins": "parallel", "J_meV": 1.3}, {"pair": "V–V", "distance_Å": 7.18, "neighbours": 2, "spins": "opposed", "J_meV": -1.1}]}, "structure": {"cell": {"a": 5.698, "b": 6.63, "c": 7.175, "alpha": 105.67, "beta": 90.2, "gamma": 115.29}, "sites": [["Er", "1a", 0, 0, 0], ["Er", "2i", 0.3071, 0.611, 0.1411], ["Er", "2i", 0.308, 0.6203, 0.6702], ["V", "2i", 0.2335, 0.0004, 0.4815], ["O", "2i", 0.0032, 0.0013, 0.6867], ["O", "2i", 0.0957, 0.6919, 0.923], ["O", "2i", 0.1005, 0.6818, 0.4228], ["O", "2i", 0.4043, 0.3062, 0.0753], ["O", "2i", 0.4181, 0.3193, 0.5811], ["O", "2i", 0.4895, 0.9998, 0.3164]], "relaxed_in": "r²SCAN+U (U = 1 eV on V)", "starting_structure": "a calculated one from the Alexandria database"}, "ground_state": {"method": "r²SCAN+U", "program": "our DFT code", "energy_above_hull_meV_per_atom": 7, "magnetic_order_without_4f_moments": "antiferromagnetic"}, "notes_on_the_results": {"notes": ["Those differ slightly, which adds to the error of any difference between the runs, and can by itself fail a check.", "They are fitted to E = −Σ J e·e over pairs of unit vectors, so a positive J favours parallel spins. There are 8 couplings, out to 7.2 Å, which take in those of longer bonds. Of the couplings, 2 are too small to tell from none, and taken as none. The fit misses the energies by 1.2 meV per spin, where those energies span 150 meV per spin. The 4f spins of Er are left out, since those electrons are held in the core. So these results are for the other spins alone. In the real crystal the 4f spins couple to those, which can change the order, its temperature and its magnons, most where the other spins' own couplings are weak.", "All of one atom's couplings add up to: V +143 meV. In such a sum each counts as positive where it favours this order. In the model, parallel spins lie 6.6 meV per spin above this order, with the structure held.", "In the model this order is stable against every small turn, so no spiral, canting or other order lies lower.", "The magnons are from linear spin-wave theory without anisotropy. The highest magnons lie above this calculation's gap of about 1.11 eV, though the theory assumes that they lie far below the electrons' own excitations. So their bandwidth may be far too high.", "The remaining notes are on the crystal's structure and ground state.", "The crystal's relaxation began in space group C2/m with 19 atoms in the primitive cell, and didn't keep that symmetry.", "The pattern of the opposed spins is in doubt, since the order that was lowest in rougher runs seems to lack a change of structure by which the ground state gained."]}, "run_times": {"this_property": ["Our DFT code, r²SCAN+U single point, 16 runs (spin-polarised): from 14 s to 70 s (both of those: 76 atoms, 12 k-points) on 16 vCPUs, summing to 11 min.", "Our DFT code, r²SCAN+U single point, 2 runs (76 atoms, 12 k-points, spin-polarised): 60 to 87 s each on 16 vCPUs (Intel Xeon).", "UppASD, classical Heisenberg Monte Carlo temperature scan with the model's ground state and spin waves (4 spins and 18 couplings per cell, supercells of some thousands of spins): 19 s on 16 vCPUs (AMD EPYC).", "Together these used 3.7 vCPU-hours."]}}